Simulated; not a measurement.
{"formula": "Y6Pt2S", "space_group": "P2_1/c", "property": "relaxed structure and formation energy", "method": {"name": "r²SCAN", "program": "dft", "known_error": "On alloys and other crystals with few anions or none in our tests, it missed measured formation enthalpies by 0.05 eV per atom and volumes by 1.5% on average. Its competing phases and elements may have used any of our builds. Put on one zero, their energies agreed within 0.13 meV per atom in nine of ten, but about one magnetic run in fifty ended in another state."}, "notes": ["A learned potential took the relaxation's first steps, and DFT finished it. No distortion of lower symmetry was looked for, except any that an order of spins or orbitals brings, so the crystal may be unstable against one.", "The values with spin–orbit coupling rest on a further run, with no atom moved and the spins started along c. All the others leave it out.", "The hull is built from a list of measured and predicted phases of these elements, in the same method. Most of those were relaxed by a learned potential and then loosely by DFT, which in a few left the potential's cell as it was.", "In our tests the cohesive energies of 22 transition metals missed by 0.4 eV per atom on average, and a compound carries its elements' errors in proportion.", "The states at the Fermi level are averaged over about 0.1 eV.", "A label such as Y1 counts that element's sites, in the structure's order.", "The formation energy is relative to hcp Y (ferromagnetic in r²SCAN, unlike the real metal; the moments lower that metal by about 40 meV per Y atom), fcc Pt and orthorhombic S₈.", "Our list of phases has no other structure of this formula, so none was compared."], "caution": "Some of these results are doubtful; see the notes after them.", "values": {"formation_energy_eV_per_atom": -1.143, "energy_above_hull_meV_per_atom": 34, "cohesive_energy_eV_per_atom": 5.48, "band_gap_eV": 0.0, "states_at_fermi_level_per_eV_per_atom": 0.82, "unenhanced_sommerfeld_coefficient_mJ_per_K2_per_mol_of_atoms": 1.94, "density_g_per_cm3": 6.68, "volume_Å3_per_atom": 26.41, "magnetic_order": "ferromagnetic", "kind_of_order_is_decided_in_this_method": true, "net_moment_μB_per_formula_unit": 1.19, "formation_energy_with_spin_orbit_eV_per_atom": -1.136, "band_gap_with_spin_orbit_eV": 0.0, "states_at_fermi_level_with_spin_orbit_per_eV_per_atom": 0.81, "dimensions_of_bonding": 3, "is_polar": false, "nearest_neighbours_Å": {"Y–S": 2.69, "Y–Pt": 2.82}, "neighbours": {"Y1": "1 S at 2.71 Å, 2 Pt at 2.82 and 2.89 Å and 11 Y at 3.67 to 3.91 Å", "Y2": "1 S at 2.77 Å, 2 Pt at 2.92 Å and 11 Y at 3.59 to 3.91 Å [1 more Pt at 3.85 Å]", "Y3": "1 S at 2.69 Å, 3 Pt (1 at 2.84, 1 at 3.01 and 1 at 3.31 Å) and 10 Y at 3.59 to 3.91 Å", "Pt": "7 Y at 2.82 to 3.31 Å", "S": "6 Y (2 at 2.69, 2 at 2.71 and 2 at 2.77 Å) [SY₆ octahedron]"}, "lowest_mixture_of_other_formulas": [{"formula": "Y3Pt", "space_group": "Pnma", "share_of_atoms": 0.444, "formation_energy_eV_per_atom": -0.756, "structure_is_from": "the Materials Project"}, {"formula": "Y6PtS4", "space_group": "Cmcm", "share_of_atoms": 0.306, "formation_energy_eV_per_atom": -1.935, "structure_is_by_analogy": true}, {"formula": "Y2Pt", "space_group": "Pnma", "share_of_atoms": 0.25, "formation_energy_eV_per_atom": -0.998, "structure_is_from": "the Materials Project"}], "energy_above_that_mixture_meV_per_atom": 34}, "structure": {"cell": {"a": 6.564, "b": 7.2, "c": 11.692, "beta": 120.64}, "sites": [["Y", "4e", 0.1041, 0.0434, 0.2547], ["Y", "4e", 0.2492, 0.6689, 0.0725], ["Y", "4e", 0.4022, 0.186, 0.0686], ["Pt", "4e", 0.3212, 0.1136, 0.7683], ["S", "2a", 0, 0, 0]], "relaxed_in": "r²SCAN", "before_relaxation": {"source": "a calculated one from the Alexandria database", "space_group": "P2_1/c", "cell": {"a": 6.554, "b": 7.22, "c": 11.742, "beta": 120.98}, "sites": [["Y", "4e", 0.1046, 0.0388, 0.2543], ["Y", "4e", 0.2491, 0.6709, 0.0719], ["Y", "4e", 0.4027, 0.1871, 0.0677], ["Pt", "4e", 0.3197, 0.1134, 0.764], ["S", "2a", 0, 0, 0]]}}, "notes_on_the_results": {"notes": ["DFT often gives a metal weak moments that the real one lacks, so this one's may not be real."]}, "run_times": {"relaxation_and_ground_state": ["The learned potential PET-MAD, first guess at the structure, which DFT may not use (18 atoms): 11 s on 4 vCPUs (AMD EPYC).", "r²SCAN single point (18 atoms, 24 k-points, spin-polarised): 38 s on 4 vCPUs (AMD EPYC).", "r²SCAN single point, 12 runs (18 atoms): from 8 s (72 k-points, light settings) to 85 s (72 k-points, spin-polarised, light settings) on 16 vCPUs (AMD EPYC), summing to 7.5 min.", "r²SCAN relaxation, 2 runs (18 atoms, 90 k-points): 29 s (5 steps) and 92 s (spin-polarised, 6 steps) on 16 vCPUs.", "r²SCAN single point with band energies (18 atoms, 200 k-points, bands at 158 k-points, spin-polarised): 1.8 min on 16 vCPUs (AMD EPYC).", "r²SCAN single point with density of states (18 atoms, 40 k-points, 320-point k-mesh for the density of states, spin-polarised): 46 s on 16 vCPUs (AMD EPYC).", "r²SCAN+SOC single point with density of states (18 atoms, 40 k-points, 320-point k-mesh for the density of states): 2.2 min on 16 vCPUs (AMD EPYC).", "Together these used 3.9 vCPU-hours."]}}